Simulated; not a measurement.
{"formula": "Ca2MgSn3Te6", "space_group": "C2/m", "property": "relaxed structure and formation energy", "method": {"name": "r²SCAN+rVV10", "program": "our DFT code", "known_error": "On compounds with a large volume per atom in our tests, it missed measured formation enthalpies by 0.06 eV per atom and volumes by 1.7% on average. Its competing phases and elements may have used one too. Put on one zero, their energies agreed within 0.13 meV per atom in nine of ten, but about one magnetic run in fifty ended in another state."}, "notes": ["A learned potential took the relaxation's first steps, and DFT finished it. No distortion of lower symmetry was looked for, except any that an order of spins or orbitals brings, so the crystal may be unstable against one.", "The values with spin–orbit coupling rest on a further run, with no atom moved. All the others leave it out. In our tests on six compounds, our DFT code and VASP differed by 0.01 eV per atom on average in the coupling's effect on the formation energy.", "The hull is built from a list of measured and predicted phases of these elements, in the same method. Most of those were relaxed by a learned potential and then loosely by DFT, which in a few left the potential's cell as it was.", "A label such as Sn1 counts that element's sites, in the structure's order.", "The formation energy is relative to fcc Ca, hcp Mg, grey Sn and trigonal Te.", "Our list of phases has no other structure of this formula, so none was compared.", "Without spin–orbit coupling, a narrow gap in r²SCAN+rVV10 of a compound of Sb, Te, Hg or Tl can be too wide as well as too narrow."], "caution": "Some of these results are doubtful; see the notes after them.", "structure": {"cell": {"a": 19.424, "b": 4.456, "c": 8.95, "beta": 103.52}, "sites": [["Ca", "4i", 0.3347, 0, 0.6676], ["Mg", "2a", 0, 0, 0], ["Sn", "2c", 0, 0, 0.5], ["Sn", "4i", 0.3343, 0, 0.164], ["Te", "4i", 0.1578, 0, 0.0803], ["Te", "4i", 0.1671, 0, 0.5829], ["Te", "4i", 0.4977, 0, 0.2364]], "relaxed_in": "r²SCAN+rVV10", "before_relaxation": {"source": "a calculated one from the Alexandria database", "space_group": "C2/m", "cell": {"a": 19.603, "b": 4.493, "c": 9.028, "beta": 103.44}, "sites": [["Ca", "4i", 0.3348, 0, 0.6683], ["Mg", "2a", 0, 0, 0], ["Sn", "2c", 0, 0, 0.5], ["Sn", "4i", 0.3335, 0, 0.165], ["Te", "4i", 0.1581, 0, 0.0799], ["Te", "4i", 0.1673, 0, 0.5817], ["Te", "4i", 0.4979, 0, 0.2356]]}}, "values": {"formation_energy_eV_per_atom": -0.894, "energy_above_hull_meV_per_atom": 62, "cohesive_energy_eV_per_atom": 3.53, "band_gap_eV": 0.64, "gap_is_direct": false, "least_direct_gap_eV": 1.15, "density_g_per_cm3": 5.41, "volume_Å3_per_atom": 31.38, "magnetic_order": "none", "formation_energy_with_spin_orbit_eV_per_atom": -0.881, "band_gap_with_spin_orbit_eV": 0.57, "least_direct_gap_with_spin_orbit_eV": 1.02, "dimensions_of_bonding": 3, "is_polar": false, "nearest_neighbours_Å": {"Mg–Te": 2.98, "Sn–Te": 3.09, "Ca–Te": 3.15}, "neighbours": {"Ca": "6 Te (4 at 3.15 and 2 at 3.17 Å) [CaTe₆ octahedron, angles 86 to 93°]", "Mg": "6 Te (2 at 2.98 and 4 at 3.08 Å) [MgTe₆ octahedron]", "Sn1": "6 Te (2 at 3.16 and 4 at 3.24 Å) [SnTe₆ octahedron, angles 87 to 93°]", "Sn2": "6 Te at 3.09 to 3.34 Å [SnTe₆ octahedron, angles 86 to 93°]", "Te1": "1 Mg at 2.98 Å, 3 Sn (2 at 3.15 and 1 at 3.34 Å) and 2 Ca at 3.15 Å", "Te2": "3 Ca (2 at 3.15 and 1 at 3.17 Å) and 3 Sn (1 at 3.16 and 2 at 3.18 Å)", "Te3": "2 Mg at 3.08 Å, 3 Sn (1 at 3.09 and 2 at 3.24 Å) and 1 Ca at 3.17 Å"}, "lowest_mixture_of_other_formulas": [{"formula": "SnTe", "space_group": "Fm-3m", "share_of_atoms": 0.5, "formation_energy_eV_per_atom": -0.283, "structure_is_from": "the Materials Project"}, {"formula": "CaTe", "space_group": "Fm-3m", "share_of_atoms": 0.333, "formation_energy_eV_per_atom": -1.927, "structure_is_from": "the Materials Project"}, {"formula": "MgTe", "space_group": "P6_3mc", "share_of_atoms": 0.167, "formation_energy_eV_per_atom": -1.029, "structure_is_from": "the Materials Project"}], "energy_above_that_mixture_meV_per_atom": 62}, "notes_on_the_results": {"notes": ["With a gap as narrow as this crystal's, r²SCAN+rVV10 can put the wrong valley lowest, as it does in Ge.", "Through its 6 Te, Ca shares edges with 4 Ca, 2 Mg and 6 Sn, and corners with 6 Sn. Through its 6 Te, Mg shares edges with 4 Ca, 2 Mg and 6 Sn, and corners with 6 Sn. Through its 6 Te, Sn1 shares edges with 4 Ca, 2 Mg and 6 Sn, and corners with 2 Ca and 4 Mg. Through its 6 Te, Sn2 shares edges with 4 Ca, 2 Mg and 6 Sn, and corners with 5 Ca and 1 Mg.", "No moments survive from a start with parallel spins.", "The band gap is indirect, from the zone-boundary point k = (1, 0, −0.5) to a point near k = (0.05, 0.45, −0.49). The least direct gap lies at a point near k = (0.51, 0, −0.47). Here k is in the reciprocal axes of the conventional cell."]}, "run_times": {"relaxation_and_ground_state": ["The learned potential PET-MAD, first guess at the structure, which DFT may not use (12 atoms): 17 s on 4 vCPUs (AMD EPYC).", "Our DFT code, r²SCAN+rVV10 single point, 2 runs (12 atoms): 14 s (36 k-points) and 26 s (24 k-points, spin-polarised) on 4 vCPUs.", "Our DFT code, r²SCAN+rVV10 single point (12 atoms, 120 k-points): 10 s on 16 vCPUs (AMD EPYC).", "Our DFT code, r²SCAN+rVV10 relaxation (12 atoms, 24 k-points, 5 steps): 9 s on 16 vCPUs (AMD EPYC).", "Our DFT code, r²SCAN+rVV10 single point with band energies, 2 runs (12 atoms, 80 k-points): 15 s (bands at 39 k-points) and 18 s (bands at 88 k-points) on 16 vCPUs (AMD EPYC).", "Our DFT code, r²SCAN+rVV10+SOC single point with band energies (12 atoms, 36 k-points, bands at 13 k-points): 17 s on 16 vCPUs (AMD EPYC).", "Together these used 22 vCPU-minutes."]}}